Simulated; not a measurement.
{"formula": "La5In2Ge", "space_group": "Pbam", "property": "orbital make-up of the electronic states", "method": {"name": "r²SCAN, with Löwdin's projections of the states", "program": "our DFT code", "known_error": "In our tests on 61 crystals, our DFT code and VASP agreed within 0.05 eV on a centre and 1 point on a share nine times in ten, but another choice of orbitals often changes a share by 10 to 60% of itself, and typically moves a centre by 0.1 eV, or by 0.3 for an early metal's d and 0.7 for a metal's p."}, "notes": ["Our DFT code projects the states on free atoms' orbitals, made orthogonal by Löwdin's method, and our own script averages over energy, so counts and shares are approximate.", "A shell's centre is the mean energy of the middle 80% of its filled states, over all its element's atoms, and its marks are the means around their 10% and 90% points. Its count includes its share of the bonds, so a formally empty shell has one too.", "Energies are from the Fermi level, and states are counted down to −12 eV, or −17 for La 5d, In 5s, In 5p, Ge 4s and Ge 4p. A shell may have gaps between its marks, so its centre is a mean and needn't be a level. Weight in a distant band can pull a mark far out, and the centre too.", "Densities of states are of both spins, and are converged to about 5%, except beside narrow peaks and in dips. Those at the Fermi level are averaged over about 0.1 eV, so beside a steep edge they take in its tail.", "The rest of the states lies in shells that aren't named, such as most elements' outer s, or in no orbital, as between the atoms. Most metals' empty p shells aren't projected on, so their neighbours' counts and shares take in part of that weight.", "The d shell of La is wide enough to take in part of the neighbours' states, so its weight in the filled states and at the Fermi level can be too high.", "The f shell of La is empty in the free atom, so its count is mixed in from other states, and its weight in the filled states and at the Fermi level depends much on the projection.", "These states are calculated without spin–orbit coupling, which would split In 5p."], "structure": {"cell": {"a": 7.004, "b": 13.509, "c": 5.381}, "sites": [["La", "2a", 0, 0, 0], ["La", "4g", 0.1441, 0.2834, 0], ["La", "4h", 0.1469, 0.586, 0.5], ["In", "4h", 0.1027, 0.8445, 0.5], ["Ge", "2c", 0, 0.5, 0]], "relaxed_in": "r²SCAN", "starting_structure": "a calculated one from the Alexandria database"}, "values": {"filled_shells": {"La 5d": {"electrons_per_atom": 2.1, "centre_eV": -1.46, "lower_mark_eV": -4.7, "upper_mark_eV": -0.3}, "La 4f": {"electrons_per_atom": 0.1, "centre_eV": -0.95, "lower_mark_eV": -3.0, "upper_mark_eV": -0.2}, "In 5s": {"electrons_per_atom": 1.2, "centre_eV": -5.19, "lower_mark_eV": -5.6, "upper_mark_eV": -4.1}, "In 5p": {"electrons_per_atom": 2.2, "centre_eV": -1.15, "lower_mark_eV": -2.3, "upper_mark_eV": -0.3}, "Ge 4s": {"electrons_per_atom": 1.3, "centre_eV": -8.05, "lower_mark_eV": -8.2, "upper_mark_eV": -7.5}, "Ge 4p": {"electrons_per_atom": 2.8, "centre_eV": -1.97, "lower_mark_eV": -2.6, "upper_mark_eV": -0.9}}, "states_at_the_fermi_level_per_eV_per_atom": 0.8, "mean_states_per_eV_per_atom_in_ranges_from_the_fermi_level": {"−1.5 to 0 eV": 0.94, "−0.3 to 0 eV": 0.85, "0 to 0.3 eV": 0.6, "0 to 1.5 eV": 1.26}, "shares_at_the_fermi_level_percent": {"La 5d": 64, "In 5p": 15, "La 4f": 8, "Ge 4p": 6, "In 5s": 1, "the rest": 6}, "states_at_the_fermi_level_per_eV_per_atom_of_its_element": {"La 5d": 0.82, "La 4f": 0.097, "In 5s": 0.024, "In 5p": 0.49, "Ge 4s": 0.022, "Ge 4p": 0.38}}, "ground_state": {"method": "r²SCAN", "program": "our DFT code", "energy_above_hull_meV_per_atom": 44, "magnetic_order": "none"}, "notes_on_the_results": {"notes": ["Within 1.5 eV of the Fermi level the density of states, per eV and atom and averaged over about 0.1 eV, is highest (2.28) at the upper end of that range. Within 1.5 eV of the Fermi level it is lowest (0.50) at +0.20 eV."]}, "run_times": {"this_property": ["Our DFT code, r²SCAN single point with density of states (16 atoms, 105 k-points, 600-point k-mesh for the density of states): 65 s on 16 vCPUs (AMD EPYC)."]}}